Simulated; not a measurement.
{"formula": "Ca3PbS4", "space_group": "Pmmm", "property": "spin–orbit splittings at the band edges", "method": {"name": "r²SCAN with spin–orbit coupling", "program": "dft", "known_error": "In our tests on 11 semiconductors with no atom heavier than tellurium, r²SCAN's split-off energies were typically 5% under the measured ones (in Carrier and Wei, arXiv:cond-mat/0403409), while its gaps are usually too narrow, and its spin splittings have had only one test against measurement (Sakano et al., arXiv:1205.3005)."}, "notes": ["The bands, and so the gap, were made self-consistent with spin–orbit coupling, with no atom moved.", "The crystal has an inversion, which with time reversal keeps every level twofold, so no band's spins are split.", "Coordinates of k are in the reciprocal axes of the conventional cell.", "The remaining notes are on the crystal's structure and ground state.", "The gap in r²SCAN is typically 20 to 30% too narrow, by our tests.", "With spin–orbit coupling a gap in r²SCAN is usually too narrow, so it needn't be nearer the real one than the gap without."], "structure": {"cell": {"a": 4.074, "b": 5.782, "c": 8.195}, "sites": [["Ca", "1a", 0, 0, 0], ["Ca", "2t", 0.5, 0.5, 0.2471], ["Pb", "1c", 0, 0, 0.5], ["S", "1e", 0, 0.5, 0], ["S", "1g", 0, 0.5, 0.5], ["S", "2s", 0.5, 0, 0.238]], "relaxed_in": "r²SCAN", "starting_structure": "a calculated one, made by putting other elements into a structure from the Materials Project or the Crystallography Open Database and relaxing it with the learned potential PET-OMat"}, "values": {"r²SCAN_gap_without_the_coupling_eV": 2.21, "r²SCAN_gap_with_the_coupling_eV": 1.8, "valence_top_at": "zone-boundary point k = (0, 0.5, 0.5)", "conduction_bottom_at": "zone-boundary point k = (0, 0.5, 0.5)", "valence_spin_splitting_meV": 0, "valence_spin_splitting_coefficient_α_eV_Å": 0, "conduction_spin_splitting_meV": 0, "conduction_spin_splitting_coefficient_α_eV_Å": 0}, "ground_state": {"method": "r²SCAN", "program": "dft", "energy_above_hull_meV_per_atom": 17, "magnetic_order": "none"}, "notes_on_the_results": {"notes": ["Without the coupling, neither edge is a threefold level that lies clear of the other bands, so no split-off energy is given."]}, "run_times": {"this_property": ["r²SCAN+SOC single point with band energies (8 atoms, 48 k-points, with a search for the band edges over many further k-points): 9 s on 16 vCPUs (AMD EPYC)."]}}